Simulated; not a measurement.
{"formula": "SrAl2SnS6", "space_group": "C2/c", "property": "spin–orbit splittings at the band edges", "method": {"name": "r²SCAN with spin–orbit coupling", "program": "dft", "known_error": "In our tests on 11 semiconductors with no atom heavier than tellurium, r²SCAN's split-off energies were typically 5% under the measured ones (in Carrier and Wei, arXiv:cond-mat/0403409), while its gaps are usually too narrow, and its spin splittings have had only one test against measurement (Sakano et al., arXiv:1205.3005)."}, "notes": ["The bands, and so the gap, were made self-consistent with spin–orbit coupling, with no atom moved.", "The crystal has an inversion, which with time reversal keeps every level twofold, so no band's spins are split.", "Coordinates of k are in the reciprocal axes of the conventional cell.", "The remaining notes are on the crystal's structure and ground state.", "The gap in r²SCAN+rVV10 is typically 20 to 30% too narrow, by our tests."], "caution": "The crystal's structure or ground state is in some doubt; see the notes after the results.", "values": {"r²SCAN_gap_without_the_coupling_eV": 1.14, "r²SCAN_gap_with_the_coupling_eV": 1.14, "valence_top_at": "near k = (0.98, 0, 0)", "conduction_bottom_at": "Γ", "valence_spin_splitting_meV": 0, "valence_spin_splitting_coefficient_α_eV_Å": 0, "conduction_spin_splitting_meV": 0, "conduction_spin_splitting_coefficient_α_eV_Å": 0}, "structure": {"cell": {"a": 12.603, "b": 10.926, "c": 6.844, "beta": 107.04}, "sites": [["Sr", "4e", 0, 0.1713, 0.25], ["Al", "8f", 0.2078, 0.0922, 0.7697], ["Sn", "4e", 0, 0.6014, 0.25], ["S", "8f", 0.1039, 0.4078, 0.1369], ["S", "8f", 0.1442, 0.2774, 0.6475], ["S", "8f", 0.134, 0.0401, 0.0136]], "relaxed_in": "r²SCAN+rVV10", "starting_structure": "a calculated one from the Alexandria database"}, "ground_state": {"method": "r²SCAN+rVV10", "program": "dft", "energy_above_hull_meV_per_atom": 64, "magnetic_order": "none"}, "notes_on_the_results": {"notes": ["Without the coupling, neither edge is a threefold level that lies clear of the other bands, so no split-off energy is given.", "The remaining notes are on the crystal's structure and ground state.", "The crystal's relaxation moved far from the starting structure."]}, "run_times": {"this_property": ["r²SCAN single point (20 atoms, 30 k-points): 17 s on 4 vCPUs (AMD EPYC).", "r²SCAN single point (20 atoms, 90 k-points): 9 s on 16 vCPUs (AMD EPYC).", "r²SCAN single point with band energies (20 atoms, 30 k-points, bands at 68 k-points): 13 s on 16 vCPUs (AMD EPYC).", "r²SCAN single point with band energies (20 atoms, 30 k-points, bands at 11 k-points): 20 s on 4 vCPUs (AMD EPYC).", "r²SCAN+SOC single point with band energies (20 atoms, 30 k-points, with a search for the band edges over many further k-points): 24 s on 16 vCPUs (AMD EPYC).", "Together these used 15 vCPU-minutes."]}}